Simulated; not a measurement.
{"formula": "Y8Ge5Bi", "space_group": "I-4", "property": "relaxed structure and formation energy", "method": {"name": "r²SCAN", "program": "dft", "known_error": "On alloys and other crystals with few anions or none in our tests, it missed measured formation enthalpies by 0.05 eV per atom and volumes by 1.5% on average. Its competing phases and elements may have used any of our builds. Put on one zero, their energies agreed within 0.13 meV per atom in nine of ten, but about one magnetic run in fifty ended in another state."}, "notes": ["A learned potential took the relaxation's first steps, and DFT finished it. No distortion of lower symmetry was looked for, except any that an order of spins or orbitals brings, so the crystal may be unstable against one.", "The values with spin–orbit coupling rest on a further run, with no atom moved and the spins started along c. All the others leave it out.", "The hull is built from a list of measured and predicted phases of these elements, in the same method. Most of those were relaxed by a learned potential and then loosely by DFT, which in a few left the potential's cell as it was.", "In our tests the cohesive energies of 22 transition metals missed by 0.4 eV per atom on average, and a compound carries its elements' errors in proportion.", "Without spin–orbit coupling, which lowers free atoms of Tl, Pb, Bi and Po, the cohesive energy is too high.", "The states at the Fermi level are averaged over about 0.1 eV.", "A label such as Y1 counts that element's sites, in the structure's order.", "The formation energy is relative to hcp Y (ferromagnetic in r²SCAN, unlike the real metal; the moments lower that metal by about 40 meV per Y atom), diamond Ge and rhombohedral Bi.", "Our list of phases has no other structure of this formula, so none was compared."], "caution": "Some of these results are doubtful; see the notes after them.", "values": {"formation_energy_eV_per_atom": -0.987, "energy_above_hull_meV_per_atom": 26, "cohesive_energy_eV_per_atom": 4.89, "band_gap_eV": 0.0, "states_at_fermi_level_per_eV_per_atom": 0.5, "unenhanced_sommerfeld_coefficient_mJ_per_K2_per_mol_of_atoms": 1.19, "density_g_per_cm3": 5.96, "volume_Å3_per_atom": 25.54, "magnetic_order": "ferromagnetic", "kind_of_order_is_decided_in_this_method": false, "net_moment_μB_per_formula_unit": 0.81, "formation_energy_with_spin_orbit_eV_per_atom": -0.983, "band_gap_with_spin_orbit_eV": 0.0, "states_at_fermi_level_with_spin_orbit_per_eV_per_atom": 0.5, "dimensions_of_bonding": 3, "is_polar": false, "nearest_neighbours_Å": {"Y–Ge": 2.87, "Y–Bi": 3.08}, "neighbours": {"Y1": "5 Ge at 2.87 to 3.36 Å, 1 Bi at 3.32 Å and 3 Y (1 at 3.46 and 2 at 3.59 Å)", "Y2": "5 Ge at 2.89 to 3.26 Å, 1 Bi at 3.08 Å and 3 Y (1 at 3.31, 1 at 3.46 and 1 at 3.59 Å)", "Ge1": "8 Y (4 at 2.91 and 4 at 3.24 Å)", "Ge2": "8 Y at 2.87 to 3.36 Å", "Bi": "8 Y (4 at 3.08 and 4 at 3.32 Å)"}, "lowest_mixture_of_other_formulas": [{"formula": "Y4Ge3", "space_group": "I-43d", "share_of_atoms": 0.667, "formation_energy_eV_per_atom": -1.013, "structure_is_by_analogy": true}, {"formula": "Y5Ge3", "space_group": "P6_3/mcm", "share_of_atoms": 0.191, "formation_energy_eV_per_atom": -0.927, "structure_is_from": "the Materials Project"}, {"formula": "YBi", "space_group": "Fm-3m", "share_of_atoms": 0.143, "formation_energy_eV_per_atom": -1.128, "structure_is_from": "the Materials Project"}], "energy_above_that_mixture_meV_per_atom": 26}, "structure": {"cell": {"a": 8.983, "c": 8.86}, "sites": [["Y", "8g", 0.0643, 0.3109, 0.9346], ["Y", "8g", 0.0693, 0.1704, 0.3144], ["Ge", "2a", 0, 0, 0], ["Ge", "8g", 0.1301, 0.2502, 0.624], ["Bi", "2c", 0, 0.5, 0.25]], "relaxed_in": "r²SCAN", "before_relaxation": {"source": "a guess, made by putting other elements into a known structure and scaling its cell", "space_group": "I-4", "cell": {"a": 9.004, "c": 8.917}, "sites": [["Y", "8g", 0.0652, 0.3132, 0.9372], ["Y", "8g", 0.0694, 0.1737, 0.3113], ["Ge", "2a", 0, 0, 0], ["Ge", "8g", 0.1283, 0.2496, 0.6238], ["Bi", "2c", 0, 0.5, 0.25]]}}, "notes_on_the_results": {"notes": ["The magnetic order is undecided, since no order with opposed spins was tried. DFT often gives a metal weak moments that the real one lacks, so this one's may not be real."]}, "run_times": {"relaxation_and_ground_state": ["The learned potential PET-MAD, first guess at the structure, which DFT may not use (14 atoms): 10 s on 4 vCPUs (Intel Xeon).", "r²SCAN single point, 2 runs (14 atoms): 21 s (96 k-points, light settings) and 29 s (3×3×3 k-mesh, spin-polarised) on 4 vCPUs (Intel Xeon).", "r²SCAN single point, 4 runs (14 atoms): from 9 s (96 k-points, spin-polarised, light settings) to 37 s (256 k-points, spin-polarised) on 16 vCPUs (AMD EPYC), summing to 68 s.", "r²SCAN relaxation (14 atoms, 108 k-points, spin-polarised, 5 steps): 34 s on 16 vCPUs (AMD EPYC).", "r²SCAN single point with band energies (14 atoms, 256 k-points, bands at 87 k-points, spin-polarised): 41 s on 16 vCPUs (AMD EPYC).", "r²SCAN single point with density of states (14 atoms, 4×4×4 k-mesh, 8×8×8 k-mesh for the density of states, spin-polarised): 50 s on 16 vCPUs (Intel Xeon).", "r²SCAN+SOC single point with density of states (14 atoms, 4×4×4 k-mesh, 8×8×8 k-mesh for the density of states): 81 s on 16 vCPUs (AMD EPYC).", "Together these used 77 vCPU-minutes."]}}